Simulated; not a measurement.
{"formula": "Sr2CdZnO2Se2", "space_group": "P3m1", "property": "electric field gradients and quadrupole couplings", "method": {"name": "r²SCAN", "program": "dft", "known_error": "In our tests on 74 crystals, 83 quadrupole couplings of various elements lay typically 10% from the measured ones, and within 25% four times in five, though small ones can be far off."}, "notes": ["The gradients are for atoms at rest. Vzz is the tensor's principal value of largest size. A coupling is the size of eQVzz/h, for the isotope's tabulated quadrupole moment Q (Stone, IAEA, INDC(NDS)-0833, 2021). A site's number counts its element's sites in the structure's order.", "The remaining notes are on the crystal's structure and ground state.", "The gap of an oxide of Zn, Cd, In or tetravalent Sn in r²SCAN is often half the real one."], "structure": {"cell": {"a": 4.071, "c": 12.198}, "sites": [["Sr", "1a", 0, 0, 0], ["Sr", "1b", "1/3", "2/3", 0.479], ["Cd", "1c", "2/3", "1/3", 0.7105], ["Zn", "1c", "2/3", "1/3", 0.21], ["O", "1c", "2/3", "1/3", 0.0558], ["O", "1c", "2/3", "1/3", 0.5362], ["Se", "1a", 0, 0, 0.2856], ["Se", "1b", "1/3", "2/3", 0.8091]], "relaxed_in": "r²SCAN", "starting_structure": "a calculated one from the Open Quantum Materials Database"}, "values": {"sites": {"Sr1": {"Vzz_1e21_V_per_m2": 9.3, "asymmetry": 0.0, "isotope": "87Sr", "quadrupole_coupling_size_MHz": 68.6, "highest_NQR_line_MHz": 11.4}, "Sr2": {"Vzz_1e21_V_per_m2": 10.5, "asymmetry": 0.0, "isotope": "87Sr", "quadrupole_coupling_size_MHz": 77.7, "highest_NQR_line_MHz": 12.9}, "Cd": {"Vzz_1e21_V_per_m2": -10.4, "asymmetry": 0.0}, "Zn": {"Vzz_1e21_V_per_m2": -7.6, "asymmetry": 0.0, "Vzz_axis": "along c (towards a neighbouring O)", "isotope": "67Zn", "quadrupole_coupling_size_MHz": 22.4, "highest_NQR_line_MHz": 6.72}, "O1": {"Vzz_1e21_V_per_m2": 5.52, "asymmetry": 0.0, "isotope": "17O", "quadrupole_coupling_size_MHz": 3.42, "highest_NQR_line_MHz": 1.03}, "O2": {"Vzz_1e21_V_per_m2": 6.45, "asymmetry": 0.0, "isotope": "17O", "quadrupole_coupling_size_MHz": 3.99, "highest_NQR_line_MHz": 1.2}, "Se1": {"Vzz_1e21_V_per_m2": -10.5, "asymmetry": 0.0}, "Se2": {"Vzz_1e21_V_per_m2": -0.28, "asymmetry": 0.0}}}, "ground_state": {"method": "r²SCAN", "program": "dft", "energy_above_hull_meV_per_atom": 13, "magnetic_order": "none"}, "run_times": {"this_property": ["r²SCAN single point with electric field gradients (8 atoms, 225 k-points): 21 s on 4 vCPUs (Intel Xeon)."]}}